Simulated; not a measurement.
{"formula": "Rb2Rh2USe6", "space_group": "C2/m", "property": "altermagnetism and spin splitting", "method": {"name": "r²SCAN+rVV10", "program": "dft", "known_error": "Its classing of a given order agreed with a second analysis for all 137 antiferromagnets in our tests, so it is as sure as the calculated order and structure."}, "notes": ["The values leave out spin–orbit coupling.", "The remaining notes are on the crystal's structure and ground state.", "A partly filled 5f shell has several states in r²SCAN, and a calculation can end in one that is up to 0.1 eV per atom above the lowest, with another gap and another ranking of the magnetic orders.", "The moments on uranium are the spins alone, without the orbital moment, which opposes the spin and is usually as large or larger. The real moments on uranium, and their order, may be quite different, or they may vanish.", "r²SCAN puts the filled 5f levels of uranium too high and the empty ones too low, so the real gap may be much wider than r²SCAN's.", "The ground state's band edges weren't searched for again with spin–orbit coupling, so its gap with that may be too wide. The ground state's two gaps alone don't show whether spin–orbit coupling has inverted the bands.", "With spin–orbit coupling a gap in r²SCAN+rVV10 is usually too narrow, unless the bands are inverted, so it needn't be nearer the real one than the gap without.", "r²SCAN+rVV10 can choose the wrong magnetic order, or give one to a crystal that really has none."], "values": {"is_altermagnet": false, "largest_spin_moment_within_a_sphere_μB": 1.86}, "structure": {"cell": {"a": 6.366, "b": 11.407, "c": 8.407, "beta": 103.38}, "sites": [["Rb", "4g", 0, 0.1561, 0], ["Rh", "4h", 0, 0.3347, 0.5], ["U", "2c", 0, 0, 0.5], ["Se", "4i", 0.3175, 0, 0.316], ["Se", "8j", 0.2356, 0.1843, 0.6801]], "relaxed_in": "r²SCAN+rVV10", "starting_structure": "a calculated one from the Alexandria database"}, "ground_state": {"method": "r²SCAN+rVV10", "program": "dft", "energy_above_hull_meV_per_atom": 29, "magnetic_order": "antiferromagnetic"}, "notes_on_the_results": {"notes": ["In the calculated order, spins are opposed in all of the U–U pairs at 6.37 Å and in half at 6.53 Å. The real crystal's pattern can be another.", "It isn't an altermagnet, since a translation takes one spin's atoms to the other's, which makes the two spins' bands the same at every k-point. None of the orders that were searched is one."]}}